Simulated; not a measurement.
{"formula": "Tb2Co(SO4)2(TeO3)2", "space_group": "P-1", "property": "magnetic ground state among collinear orders", "method": {"name": "r²SCAN+U (U = 2.3 eV on Co)", "program": "our DFT code", "known_error": "On oxides and halides with a U in our tests, it told rightly whether a magnet has a net moment or is an antiferromagnet in 158 of 184, missed measured ordered moments by 0.3 μB on average, and gave an order to 10 of 11 that really have none. Its competing phases and elements may have used one too. Put on one zero, their energies agreed within 0.13 meV per atom in nine of ten, but about one magnetic run in fifty ended in another state."}, "notes": ["The moments are spins alone, and a site's is that within a sphere whose radius is about 0.4 of its atom's shortest bond.", "A label such as O5 counts that element's sites, in the structure's order.", "The values with spin–orbit coupling rest on a further run, with no atom moved and the spins started along c. All the others leave it out. That run, and the one without it on the same k-points, are VASP's in r²SCAN+U, since our DFT code can't add it with our PAW files that hold 4f electrons in the core. VASP's hold them there too.", "Tb is calculated as trivalent, with its 4f electrons held in the core, so their moment and levels are left out. Its PAW file is pslibrary's, regenerated with an added f projector that was set by agreement with VASP.", "Tb's filled 4f level can really lie above the anions' bands, and narrow the gap greatly.", "VASP's runs for spin–orbit coupling didn't start from the ground state's filling of the orbitals, and with a U they may have ended in others.", "In our tests on oxides, the gap in r²SCAN with a U missed measured ones by 0.5 eV on average, and was about as often too wide as too narrow.", "The ground state's values with spin–orbit coupling are our DFT code's without it, plus the changes that VASP finds in r²SCAN+U, since our DFT code can't add it with our PAW files that hold 4f electrons in the core."], "caution": "Some of these results are doubtful; see the notes after them.", "structure": {"cell": {"a": 5.269, "b": 7.822, "c": 8.103, "alpha": 64.55, "beta": 72.84, "gamma": 85.87}, "sites": [["Tb", "2i", 0.0797, 0.251, 0.5181], ["Co", "1a", 0, 0, 0], ["Te", "2i", 0.4846, 0.727, 0.161], ["S", "2i", 0.2336, 0.7542, 0.7496], ["O", "2i", 0.0962, 0.593, 0.7558], ["O", "2i", 0.1288, 0.7745, 0.9292], ["O", "2i", 0.1785, 0.924, 0.5868], ["O", "2i", 0.2511, 0.5608, 0.3955], ["O", "2i", 0.2524, 0.9222, 0.1687], ["O", "2i", 0.2764, 0.1938, 0.7498], ["O", "2i", 0.4784, 0.2694, 0.2858]], "relaxed_in": "r²SCAN+U (U = 2.3 eV on Co)", "starting_structure": "a calculated one from the Materials Project"}, "values": {"magnetic_order_without_4f_moments": "ferromagnetic", "kind_of_order_is_decided_in_this_method": false, "net_moment_without_4f_moments_μB_per_formula_unit": 3.0, "magnetisation_without_4f_moments_T": 0.12, "site_moments_without_4f_moments_μB": {"Co": 2.61, "O5": 0.03, "O6": 0.04}, "with_spin_orbit": {"sizes_of_spin_moments_without_4f_moments_μB": {"Co": 2.63}, "net_spin_moment_without_4f_moments_μB_per_formula_unit": 3.0}, "without_it_on_the_same_k_points": {"sizes_of_spin_moments_without_4f_moments_μB": {"Co": 2.63}, "net_spin_moment_without_4f_moments_μB_per_formula_unit": 3.0}, "list_of_orders": [{"order": "spins opposed in all of the Co–Co pairs at 5.27 Å, none at 7.82 Å and all at 8.10 Å", "energy_meV_per_magnetic_atom": -0.6}, {"order": "spins opposed in all of the Co–Co pairs at 5.27 Å, none at 7.82 Å and none at 8.10 Å", "energy_meV_per_magnetic_atom": -0.6}, {"order": "spins opposed in all of the Co–Co pairs at 5.27 Å, all at 7.82 Å and none at 8.10 Å", "energy_meV_per_magnetic_atom": -0.6}, {"order": "spins opposed in all of the Co–Co pairs at 5.27 Å, all at 7.82 Å and all at 8.10 Å", "energy_meV_per_magnetic_atom": -0.6}, {"order": "parallel spins", "energy_meV_per_magnetic_atom": 0}]}, "ground_state": {"method": "r²SCAN+U", "program": "our DFT code", "energy_above_hull_meV_per_atom": 0}, "notes_on_the_results": {"notes": ["By their coarse meshes of k-points, the list's energies can be several meV off.", "The magnetic order is undecided, since the lowest states are too close to rank with confidence. One of them has opposed spins and no net moment, and the values are for another.", "No state is clearly lower than this one, of those found from nine collinear starts. The list's distances and energies, per Co, are from rougher runs with fewer k-points, on the structure relaxed from parallel spins. With the full k-points, and relaxed only where that promised a gain, the best other state lies 0.6 meV per Co lower. That is so slight that parallel spins are shown by convention. The gap depends on the order: in r²SCAN+U and on the same k-points, another state, with opposed spins and no net moment, has a gap that is 0.06 eV wider. The list leaves out further states, from 0.0 up.", "The electrons with a U may settle in several states, and this is the lowest that a search found in this cell."]}}